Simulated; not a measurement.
{"formula": "GaTaOBr4", "space_group": "C2", "property": "orbital make-up of the electronic states", "method": {"name": "r²SCAN+rVV10, with Löwdin's projections of the states", "program": "our DFT code", "known_error": "In our tests on 61 crystals, our DFT code and VASP agreed within 0.05 eV on a centre and 1 point on a share nine times in ten, but another choice of orbitals often changes a share by 10 to 60% of itself, and typically moves a centre by 0.1 eV, or by 0.3 for an early metal's d and 0.7 for a metal's p."}, "notes": ["Our DFT code projects the states on free atoms' orbitals, made orthogonal by Löwdin's method, and our own script averages over energy, so counts and shares are approximate.", "A shell's centre is the mean energy of the middle 80% of its filled states, over all its element's atoms, and its marks are the means around their 10% and 90% points. Its count includes its share of the bonds, so a formally empty shell has one too.", "What a shell has below the lowest energy that is counted, as in the 2s bands of N, O and F, is left out, so its count can be short.", "Energies are from the valence-band top, and states are counted down to −12 eV, or −17 for Ga 4s. A shell may have gaps between its marks, so its centre is a mean and needn't be a level. Weight in a distant band can pull a mark far out, and the centre too.", "The shares of the highest filled and the lowest empty state are means over any states that are degenerate with them. Those within 0.3 eV can differ, since a flatter band nearby can outweigh that state.", "The rest of the states lies in shells that aren't named, such as most elements' outer s, or in no orbital, as between the atoms. Most metals' empty p shells aren't projected on, so their neighbours' counts and shares take in part of that weight.", "These states are calculated without spin–orbit coupling, which would split Br 4p and Ta 5d.", "The remaining notes are on the crystal's structure and ground state.", "The gap of a halide in r²SCAN+rVV10 is typically 25 to 35% too narrow, by our tests."], "values": {"filled_shells": {"Ga 4s": {"electrons_per_atom": 1.9, "centre_eV": -3.08, "lower_mark_eV": -5.3, "upper_mark_eV": -0.4}, "Ga 4p": {"electrons_per_atom": 0.7, "centre_eV": -2.8, "lower_mark_eV": -4.5, "upper_mark_eV": -1.5}, "Ta 5d": {"electrons_per_atom": 2.7, "centre_eV": -3.98, "lower_mark_eV": -5.7, "upper_mark_eV": -1.9}, "O 2p": {"electrons_per_atom": 4.8, "centre_eV": -4.04, "lower_mark_eV": -6.3, "upper_mark_eV": -1.8}, "Br 4p": {"electrons_per_atom": 5.2, "centre_eV": -2.37, "lower_mark_eV": -4.4, "upper_mark_eV": -1.0}}, "shares_within_0.3_eV_of_the_valence_band_top_percent": {"Br 4p": 59, "Ga 4s": 35, "Ta 5d": 3, "O 2p": 1, "Ga 4p": 1, "the rest": 1}, "shares_within_0.3_eV_of_the_conduction_band_bottom_percent": {"Ta 5d": 69, "Ga 4p": 15, "Br 4p": 12, "Ga 4s": 1, "the rest": 2}, "shares_of_the_highest_filled_state_percent": {"Br 4p": 62, "Ga 4s": 35, "Ga 4p": 1, "the rest": 1}, "shares_of_the_lowest_empty_state_percent": {"Ta 5d": 70, "Ga 4p": 21, "Br 4p": 6, "the rest": 3}}, "structure": {"cell": {"a": 13.193, "b": 3.861, "c": 7.404, "beta": 106.71}, "sites": [["Ga", "2a", 0, 0, 0], ["Ta", "2b", 0, 0.5488, 0.5], ["O", "2b", 0, 0.0696, 0.5], ["Br", "4c", 0.1399, 0.577, 0.3251], ["Br", "4c", 0.1428, 0.5784, 0.8157]], "relaxed_in": "r²SCAN+rVV10", "starting_structure": "a calculated one from the Alexandria database"}, "ground_state": {"method": "r²SCAN+rVV10", "program": "our DFT code", "energy_above_hull_meV_per_atom": 58, "magnetic_order": "none"}, "run_times": {"this_property": ["Our DFT code, r²SCAN+rVV10 single point with density of states (7 atoms, 196 k-points, 1,800-point k-mesh for the density of states): 26 s on 16 vCPUs (AMD EPYC)."]}}